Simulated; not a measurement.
{"formula": "K2AuPuO6", "space_group": "I4/mmm", "property": "Bader charges", "method": {"name": "r²SCAN+U (U = 1 eV on Pu), with Bader's analysis of the density", "program": "our DFT code", "known_error": "In our tests on over 100 crystals, our DFT code's and VASP's mean charges of an element differed by 0.01 e in the median, and by about 0.3 e at most, in perchlorates, where our DFT code's match a calculation with all the electrons."}, "notes": ["Sites are numbered by element in the order of the structure's list, and are given only where an element's atoms differ by 0.05 e or more.", "A Bader charge is not an oxidation state: in a salt it's usually smaller, and in an alloy it also counts how the atoms share the space.", "Our own script averages the atoms' charges, and gives any maximum of the density on a bond between two like atoms of a non-metal or metalloid to those atoms.", "The values leave out spin–orbit coupling.", "The remaining notes are on the crystal's structure and ground state.", "With spin–orbit coupling a gap in r²SCAN+U is usually too narrow, so it needn't be nearer the real one than the gap without.", "r²SCAN+U can choose the wrong magnetic order, or give one to a crystal that really has none."], "caution": "The crystal's structure or ground state is in some doubt; see the notes after the results.", "values": {"mean_charges_e": {"K": 0.88, "Au": 1.29, "Pu": 2.76, "O": -0.97}, "charges_of_unlike_sites_e": {"O1": -0.91, "O2": -1.0}, "mean_basin_volumes_Å3": {"K": 18.9, "Au": 17.0, "Pu": 12.9, "O": 14.5}}, "structure": {"cell": {"a": 5.729, "c": 9.432}, "sites": [["K", "4d", 0, 0.5, 0.25], ["Au", "2a", 0, 0, 0], ["Pu", "2b", 0, 0, 0.5], ["O", "4e", 0, 0, 0.3061], ["O", "8h", 0.2429, 0.2429, 0]], "relaxed_in": "r²SCAN+U (U = 1 eV on Pu)", "starting_structure": "a calculated one from the Alexandria database"}, "ground_state": {"method": "r²SCAN+U", "program": "our DFT code", "energy_above_hull_meV_per_atom": 61, "magnetic_order": "antiferromagnetic"}, "notes_on_the_results": {"notes": ["The remaining notes are on the crystal's structure and ground state.", "The ground state's moments on plutonium are the spins alone, without the orbital moments that spin–orbit coupling brings. The real moments on plutonium, and their order, may be quite different, or they may vanish."]}, "run_times": {"this_property": ["Our DFT code, r²SCAN+U single point with Bader charges (20 atoms, 128 k-points, spin-polarised): 48 s on 16 vCPUs (AMD EPYC)."]}}